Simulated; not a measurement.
{"formula": "Zr3C2O", "space_group": "C2/m", "property": "electron–phonon coupling and superconductivity", "method": {"name": "Harmonic phonons and their coupling to the electrons by linear response in r²SCAN, without spin–orbit coupling, and then the isotropic Eliashberg equations, with an assumed μ* of 0.13, the conventional value (arXiv:cond-mat/9604124), which we take at the phonons' root mean square energy", "program": "dft", "known_error": "In our tests on 39 superconductors it gave 0.3 to 5.5 times the measured transition temperature, and typically 1.3 times, on 20 its λ was typically 1.5 times the value inferred from experiment, and a few metals that hardly superconduct, or don't, got transitions of up to 12 K."}, "notes": ["The mesh of phonons stands for a supercell 11 Å wide. The electrons' smearing of 0.4 eV, with which the phonons were calculated, can hide a weak charge-density wave. For the sums over the Fermi surface, the phonons and their coupling were interpolated onto a much denser mesh.", "Our own script gets the gap at 0 K, which is Δ and not 2Δ, from the isotropic transition by Mitrović's fit, the coherence length from that gap, and the penetration depth from λ and the plasma energy, as means over directions for a crystal without defects."], "caution": "Some of these results are doubtful; see the notes after them.", "structure": {"cell": {"a": 5.722, "b": 9.909, "c": 5.741, "beta": 109.5}, "sites": [["Zr", "4i", 0.2619, 0, 0.7567], ["Zr", "8j", 0.2491, 0.3382, 0.7628], ["C", "2a", 0, 0, 0], ["C", "2d", 0, 0.5, 0.5], ["C", "4g", 0, 0.334, 0], ["O", "4h", 0, 0.1661, 0.5]], "relaxed_in": "r²SCAN", "starting_structure": "a guess, made by putting other elements into another crystal's structure, and relaxing or resizing it with learned potentials"}, "values": {"electron_phonon_coupling_lambda": 0.42, "lambda_by_the_element_that_moves": {"Zr": 0.23, "C": 0.12, "O": 0.07}, "three_lowest_branches_share_of_lambda_percent": 8, "most_strongly_coupled_share_of_the_zone_that_gives_half_of_lambda_percent": 47, "superconducting_temperature_K": 0.87, "superconducting_temperature_at_other_mu_star_K": {"0.10": 1.9, "0.16": 0.31}, "superconducting_temperature_anisotropic_K": 0.93, "superconducting_temperature_by_mcmillans_formula_K": 1.0, "superconducting_temperature_by_allen_and_dynes_formula_K": 1.0, "superconducting_gap_meV": 0.13, "london_penetration_depth_nm": 48, "coherence_length_nm": 750, "sommerfeld_coefficient_with_phonon_enhancement_mJ_per_K2_per_mol_of_formula_units": 5.4, "states_of_both_spins_at_fermi_level_per_eV_per_atom": 0.27, "plasma_energy_eV": 4.9, "root_mean_square_fermi_speed_1e6_m_per_s": 0.67, "coupling_weighted_logarithmic_mean_phonon_energy_meV": 36, "coupling_weighted_root_mean_square_phonon_energy_meV": 45, "lambda_times_mean_square_phonon_energy_meV2": 850, "phonon_energy_below_which_half_of_lambda_lies_meV": 32, "highest_phonon_energy_meV": 77}, "ground_state": {"method": "r²SCAN", "program": "dft", "energy_above_hull_meV_per_atom": 0, "magnetic_order": "none"}, "notes_on_the_results": {"notes": ["The anisotropic transition temperature is from equations that let the gap vary over the Fermi surface, and follow the density of states away from the Fermi level. At a quarter of that temperature, the middle 90% of the states at the Fermi level have gaps of 0.108 to 0.166 meV, a spread of 42% of their mean. With a transition under 1 K, that spread is unsure, and isn't among the values.", "With an eighth of the points on the mesh for the Fermi surface, λ comes out within 1%, and the transition within 0.1 K. The full mesh's density of states is within 3% of the converged one. The phonons' own mesh wasn't refined. At q = (0, 0, 0.5), q = (0, 1, 0.5) and q = (0.5, 0.5, −0.5) in the reciprocal axes of the cell that is given, where a distortion would double the primitive cell, the phonons are merely interpolated, so an instability there could be missed."]}, "run_times": {"this_property": ["r²SCAN single point (12 atoms, 63 k-points): 9 s on 4 vCPUs (Intel Xeon).", "r²SCAN single point (12 atoms, 576 k-points): 8 s on 16 vCPUs (Intel Xeon).", "r²SCAN relaxation (12 atoms, 256 k-points, 3 steps): 6 s on 16 vCPUs (AMD EPYC).", "r²SCAN DFPT electron–phonon coupling with its ground state, Boltzmann resistivity and Eliashberg equations (12 atoms, 216 k-points, 8-point q-mesh, 4,096-point fine k- and q-mesh): 62 min on 60 vCPUs (Intel Xeon).", "Together these used 63 vCPU-hours."]}}